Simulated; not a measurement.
{"material": "amorphous SiO₂/largely crystalline HfO₂ with an oxide layer of 75% V and 25% Dy", "family": "dipole layers between amorphous silica and largely crystalline hafnia", "design": {"dopant": "V", "codopant": "Dy", "share": 25}, "added_cations_1e14_per_cm2": {"Dy": 1.81, "V": 5.44}, "method": "Learned potentials made this structure. NEP89 quenched the two films, and PET-MAD relaxed them, and then, with every mass set to 25 u, melted the middle of the stack at 5000 K, held it at 3200 K for 4.5 ps, cooled it to 1400 K in 9 ps and then to 100 K, and relaxed it. r²SCAN in our DFT code at 500 eV (PAW, Γ point, dipole correction) then relaxed it for up to 12 steps, towards 0.12 eV/Å. Atoms tagged 0 stayed where the potentials put them, and those tagged 2 moved as one body. The undoped stacks' and crystalline oxides' values were calculated beforehand in our DFT code, with the same PAW files. A threshold shift is the vacuum step of a blank, which is the same stack with a layer of HfO₂, less this stack's. The learned potential is poor for open 4f shells, so it melted Y in place of Dy, and only the DFT relaxation tells the two apart. There Dy is trivalent, with its 4f electrons held in the core, so their levels are left out of the gap.", "check_against_measurements": "This method missed its check: for six elements, differences between mean shifts were 0.32 V off, where 0.25 was allowed and predicting no change gives 0.44. That supports a large change's direction, and not its size. The other quantities are unchecked. Measured with Dy alone, in other stacks: about −0.25 V from a 1 nm cap, of which an unknown share reached the interface (Van Elshocht et al., Journal of Vacuum Science and Technology B 27, 209, 2009). No measured shift was compared for V.", "limits": "There is no silicon channel, gate metal or fixed charge, and the layer was put at the interface by hand. The potentials have no explicit long-range electrostatics. PET-MAD's energies favour large dipoles more than r²SCAN's do, so it probably exaggerates differences between layers. The slab's free faces can set its gap. The melt's height is fixed by an assumed volume for each oxide, which the added thickness mostly repeats.", "note": "This is one small glass. Its step scatters from glass to glass by 0.6 to 1.2 V, depending on the layer, so only the mean of many is a prediction. A state's shares are as our DFT code divides it among the atoms, and another division would give other shares.", "caution": "Some of these results are doubtful; see the notes after them.", "zero_of_the_shifts": "The blank only adds HfO₂ to HfO₂, which should shift nothing, yet its vacuum step lies 0.26 ± 0.05 V from that of the stack with no layer, for an unknown cause. So the zero of these shifts is unsure by about that much, and those from the blank were mostly more negative than the measured ones. This layer's mean shift is negative from the blank and positive from the stack with no layer, so the calculation doesn't show which way it moves a threshold.", "threshold_shift_of_all_cells_V": {"mean": -0.246, "standard_error": 0.07, "cells": 124, "mean_from_the_stack_with_no_layer": 0.017}, "r2SCAN": {"vacuum_step_hafnia_less_silica_eV": -0.652, "slab_gap_eV": 1.331, "highest_filled_state_shares": {"O": 0.95, "Si": 0.0, "Hf": 0.05, "V": 0.0, "Dy": 0.0}, "lowest_empty_state_shares": {"O": 0.26, "Si": 0.0, "Hf": 0.01, "V": 0.72, "Dy": 0.01}, "threshold_shift_V": -1.733, "largest_force_left_eV_per_angstrom": 0.101, "dopants": {"Dy": {"effective_coordination_number": 6.61, "oxygen_bond_angstrom": 2.315, "share_of_its_oxygens_on_Si": 0.17, "share_of_its_oxygens_on_Hf": 0.83}, "V": {"effective_coordination_number": 3.89, "oxygen_bond_angstrom": 1.721, "share_of_its_oxygens_on_Si": 0.21, "share_of_its_oxygens_on_Hf": 0.62}}, "Si_O_Si_bridges": 41, "oxygens_on_one_Si": 14, "O_O_bonds": 0}, "structure_from_the_learned_potentials": {"cell_angstrom": [10.5, 10.5, 30.0], "elements": "O Si Si Si O O O Si O O O Si Si O Si O Si Si Si O Si O O Si O O O Si Si O O O O O Si O O Si O O Si O O O O Si O O Si O O O O Si O Si O O O Si Si O O Si O O O O O O O O Hf O O Hf O O O O Hf O O Hf Hf O Hf O O O Hf O Hf O O O O O Hf O Hf O O O Hf O O Hf O O Hf Hf O O Hf O O O O Hf Hf O O O O Hf O Hf O O Hf O O O Hf O O O Hf O Hf O O Hf O O V O O O V O O O Dy O O O O O V Dy O O V O O V V O", "tags": "11100011111001000110111001011001110001011000001100101011000001110010000121212211121221122211111221212111221211112122221122111122221211222222112111111111111111111111111111", "positions_angstrom": [[1.269, 0.891, 15.187], [3.474, 4.718, 11.376], [6.731, 7.01, 9.242], [1.159, 3.825, 6.079], [6.919, 7.622, 6.095], [6.469, 1.469, 6.316], [9.902, 4.319, 10.05], [7.359, 2.703, 11.857], [10.014, 0.009, 12.994], [7.935, 10.214, 11.152], [4.032, 8.641, 11.166], [8.874, 3.632, 6.405], [10.361, 4.846, 8.58], [1.527, 1.683, 12.483], [3.841, 4.795, 5.883], [1.033, 4.197, 7.666], [7.846, 0.888, 6.994], [7.09, 0.523, 10.006], [4.227, 9.97, 10.246], [4.77, 3.497, 5.484], [8.691, 5.166, 10.803], [10.019, 0.852, 10.315], [1.944, 6.838, 16.052], [8.081, 8.376, 6.979], [1.217, 0.791, 8.316], [7.676, 4.269, 11.696], [1.856, 8.238, 7.497], [10.416, 8.094, 18.651], [0.569, 10.429, 9.514], [8.982, 2.022, 6.698], [10.392, 9.069, 8.948], [5.621, 8.584, 16.389], [6.206, 7.457, 10.693], [9.588, 6.093, 11.835], [2.26, 1.358, 7.213], [3.602, 4.779, 7.482], [3.718, 9.927, 8.706], [9.237, 0.48, 11.692], [2.317, 4.683, 5.291], [6.874, 2.065, 10.47], [2.592, 0.086, 14.65], [7.567, 8.204, 8.538], [1.594, 2.268, 6.064], [10.159, 4.002, 5.453], [4.715, 6.122, 5.561], [6.066, 3.047, 6.367], [4.274, 6.075, 11.662], [5.767, 10.187, 9.948], [0.318, 7.854, 7.972], [0.245, 6.421, 8.746], [1.571, 9.99, 10.714], [8.157, 9.908, 6.438], [8.227, 4.287, 16.449], [4.162, 3.597, 8.424], [8.763, 1.968, 12.269], [5.014, 7.501, 11.792], [7.372, 3.883, 5.843], [3.384, 2.216, 8.025], [7.768, 0.681, 8.579], [3.17, 9.232, 7.33], [5.41, 7.195, 6.571], [3.958, 4.015, 9.982], [7.81, 5.869, 9.661], [2.251, 0.374, 11.909], [5.585, 6.609, 8.086], [2.811, 0.039, 6.437], [3.683, 0.71, 11.172], [9.612, 7.793, 6.851], [8.996, 4.578, 7.727], [4.389, 8.449, 6.639], [5.712, 3.369, 7.939], [9.498, 8.852, 19.693], [4.188, 0.01, 24.281], [0.902, 6.932, 19.332], [5.661, 0.011, 22.896], [2.979, 0.224, 20.528], [2.896, 8.767, 24.653], [8.181, 7.009, 22.701], [2.927, 9.483, 15.78], [7.149, 1.94, 17.403], [4.702, 2.755, 13.981], [8.184, 3.51, 22.703], [1.783, 1.877, 21.095], [4.188, 3.51, 24.283], [6.773, 5.263, 23.187], [6.864, 8.816, 21.102], [8.104, 6.076, 17.371], [5.656, 7.011, 22.894], [0.089, 1.76, 24.704], [0.089, 8.762, 24.706], [5.678, 1.543, 18.971], [7.127, 5.228, 21.136], [3.146, 3.638, 20.593], [4.415, 10.296, 19.146], [0.533, 5.031, 17.166], [2.935, 0.011, 22.695], [5.336, 8.759, 24.709], [1.632, 5.19, 20.966], [9.44, 3.51, 24.284], [8.666, 1.993, 15.017], [1.522, 5.265, 23.182], [4.313, 1.961, 20.495], [1.022, 5.713, 14.016], [4.219, 5.247, 21.358], [1.526, 1.762, 23.18], [0.404, 7.014, 22.891], [0.579, 3.43, 15.208], [6.776, 1.76, 23.189], [1.795, 3.409, 18.981], [10.398, 1.992, 18.001], [8.005, 3.605, 20.434], [5.585, 5.722, 20.015], [5.66, 3.511, 22.896], [4.267, 2.291, 17.686], [1.525, 8.763, 23.179], [0.41, 0.012, 22.89], [0.087, 5.262, 24.706], [5.334, 5.262, 24.709], [4.848, 6.112, 15.617], [0.394, 4.892, 19.238], [9.438, 7.011, 24.283], [8.187, 0.004, 22.703], [4.7, 7.574, 20.097], [6.416, 6.68, 18.291], [1.825, 0.699, 18.953], [8.087, 10.102, 20.423], [2.933, 3.513, 22.699], [9.443, 0.008, 24.282], [8.147, 5.263, 24.657], [8.149, 1.763, 24.658], [10.468, 1.852, 13.841], [2.893, 5.267, 24.653], [6.214, 3.817, 19.136], [3.774, 5.153, 19.005], [6.774, 8.761, 23.186], [2.929, 7.02, 22.697], [0.408, 3.513, 22.891], [2.897, 1.764, 24.652], [4.185, 7.013, 24.282], [5.337, 1.76, 24.709], [2.816, 6.952, 20.56], [3.78, 1.199, 14.708], [8.147, 8.76, 24.659], [5.468, 8.673, 18.486], [6.855, 10.191, 18.768], [7.176, 1.706, 20.623], [0.383, 1.788, 19.592], [6.254, 2.334, 12.949], [7.373, 6.788, 15.513], [1.877, 5.108, 11.349], [0.512, 5.213, 12.466], [9.47, 7.397, 17.536], [3.718, 3.786, 12.672], [0.962, 8.945, 17.71], [2.077, 2.003, 17.152], [10.443, 3.729, 12.82], [2.874, 4.062, 15.988], [9.846, 0.794, 20.388], [3.5, 7.909, 17.976], [2.186, 8.828, 20.934], [2.311, 8.235, 16.845], [4.72, 4.398, 17.202], [2.499, 9.9, 13.205], [5.915, 3.354, 15.458], [1.342, 4.847, 15.688], [5.501, 7.724, 13.347], [10.025, 3.354, 20.324], [7.564, 2.79, 16.032], [5.818, 7.371, 15.155], [8.844, 5.073, 19.025]]}, "structure_after_r2SCAN": {"cell_angstrom": [10.5, 10.5, 30.0], "elements": "O Si Si Si O O O Si O O O Si Si O Si O Si Si Si O Si O O Si O O O Si Si O O O O O Si O O Si O O Si O O O O Si O O Si O O O O Si O Si O O O Si Si O O Si O O O O O O O O Hf O O Hf O O O O Hf O O Hf Hf O Hf O O O Hf O Hf O O O O O Hf O Hf O O O Hf O O Hf O O Hf Hf O O Hf O O O O Hf Hf O O O O Hf O Hf O O Hf O O O Hf O O O Hf O Hf O O Hf O O V O O O V O O O Dy O O O O O V Dy O O V O O V V O", "tags": "11100011111001000110111001011001110001011000001100101011000001110010000121212211121221122211111221212111221211112122221122111122221211222222112111111111111111111111111111", "positions_angstrom": [[1.395, 0.835, 15.093], [3.508, 4.765, 11.358], [6.731, 7.006, 9.225], [1.159, 3.825, 6.079], [6.919, 7.622, 6.095], [6.469, 1.469, 6.316], [9.904, 4.316, 10.051], [7.346, 2.715, 11.892], [10.113, 0.06, 12.949], [7.964, 10.227, 11.169], [4.041, 8.709, 11.14], [8.874, 3.632, 6.405], [10.361, 4.846, 8.58], [1.574, 1.797, 12.346], [3.841, 4.795, 5.883], [1.033, 4.197, 7.666], [7.846, 0.888, 6.994], [7.115, 0.524, 10.019], [4.27, 10.011, 10.207], [4.77, 3.497, 5.484], [8.679, 5.165, 10.782], [10.011, 0.876, 10.284], [2.445, 6.878, 15.838], [8.081, 8.376, 6.979], [1.217, 0.791, 8.316], [7.68, 4.281, 11.689], [1.856, 8.238, 7.497], [10.716, 8.247, 18.312], [0.561, 10.438, 9.507], [8.982, 2.022, 6.698], [10.392, 9.069, 8.948], [5.95, 8.785, 16.267], [6.202, 7.455, 10.663], [9.587, 6.127, 11.771], [2.26, 1.358, 7.213], [3.602, 4.779, 7.482], [3.718, 9.927, 8.706], [9.265, 0.518, 11.687], [2.317, 4.683, 5.291], [6.842, 2.043, 10.518], [2.776, 0.176, 14.546], [7.567, 8.204, 8.538], [1.594, 2.268, 6.064], [10.159, 4.002, 5.453], [4.715, 6.122, 5.561], [6.066, 3.047, 6.367], [4.225, 6.168, 11.663], [5.814, 10.158, 9.908], [0.318, 7.854, 7.972], [0.245, 6.421, 8.746], [1.586, 10.039, 10.695], [8.157, 9.908, 6.438], [8.698, 4.555, 16.031], [4.162, 3.597, 8.424], [8.767, 1.989, 12.26], [5.018, 7.571, 11.756], [7.372, 3.883, 5.843], [3.384, 2.216, 8.025], [7.768, 0.681, 8.579], [3.17, 9.232, 7.33], [5.41, 7.195, 6.571], [3.999, 4.054, 9.974], [7.802, 5.857, 9.634], [2.323, 0.501, 11.789], [5.585, 6.609, 8.086], [2.811, 0.039, 6.437], [3.722, 0.821, 11.005], [9.612, 7.793, 6.851], [8.996, 4.578, 7.727], [4.389, 8.449, 6.639], [5.712, 3.369, 7.939], [9.814, 9.025, 19.354], [4.528, 0.142, 23.897], [1.164, 7.059, 18.978], [6.001, 0.144, 22.512], [3.263, 0.36, 20.161], [3.236, 8.9, 24.269], [8.521, 7.142, 22.318], [3.316, 9.54, 15.55], [7.662, 2.406, 17.435], [4.76, 3.043, 14.125], [8.524, 3.643, 22.319], [2.093, 2.023, 20.706], [4.529, 3.643, 23.9], [7.113, 5.396, 22.803], [7.157, 8.944, 20.583], [8.386, 6.282, 17.043], [5.996, 7.144, 22.51], [0.43, 1.892, 24.32], [0.429, 8.894, 24.322], [5.986, 1.753, 18.722], [7.563, 5.418, 20.777], [3.497, 3.794, 20.259], [4.763, 10.476, 18.854], [0.925, 5.154, 16.834], [3.275, 0.144, 22.311], [5.676, 8.892, 24.325], [1.955, 5.328, 20.613], [9.78, 3.643, 23.9], [8.888, 2.073, 14.943], [1.862, 5.397, 22.798], [4.626, 2.093, 20.228], [1.121, 5.818, 13.89], [4.578, 5.341, 21.079], [1.866, 1.895, 22.796], [0.745, 7.146, 22.507], [1.12, 3.44, 14.994], [7.116, 1.893, 22.805], [2.154, 3.577, 18.628], [10.766, 2.238, 17.594], [8.329, 3.758, 20.06], [5.933, 5.967, 19.845], [6.0, 3.644, 22.513], [4.621, 2.522, 17.436], [1.865, 8.896, 22.795], [0.75, 0.145, 22.506], [0.427, 5.394, 24.322], [5.674, 5.394, 24.326], [5.17, 6.321, 15.508], [0.715, 5.015, 18.912], [9.778, 7.144, 23.899], [8.527, 0.137, 22.319], [5.007, 7.777, 19.926], [6.702, 6.79, 18.032], [2.168, 0.873, 18.545], [8.437, 10.308, 20.081], [3.273, 3.646, 22.315], [9.783, 0.141, 23.899], [8.487, 5.396, 24.273], [8.49, 1.896, 24.274], [10.628, 1.87, 13.806], [3.233, 5.399, 24.269], [6.39, 4.035, 18.961], [3.988, 5.492, 18.774], [7.114, 8.894, 22.803], [3.269, 7.153, 22.313], [0.748, 3.646, 22.507], [3.237, 1.896, 24.268], [4.526, 7.145, 23.898], [5.677, 1.893, 24.325], [3.112, 7.11, 20.146], [3.813, 1.435, 14.742], [8.487, 8.893, 24.276], [5.899, 8.881, 18.406], [7.226, 10.468, 18.432], [7.49, 1.874, 20.367], [0.744, 1.962, 19.173], [6.247, 2.461, 13.016], [7.667, 7.027, 15.203], [1.89, 5.07, 11.286], [0.519, 5.256, 12.378], [9.75, 7.586, 17.193], [3.804, 3.859, 12.654], [1.29, 9.051, 17.363], [2.458, 2.203, 16.783], [10.448, 3.806, 12.823], [3.393, 4.213, 15.623], [10.175, 0.967, 19.929], [3.803, 8.094, 17.865], [2.451, 8.991, 20.539], [2.696, 8.316, 16.634], [5.047, 4.697, 17.088], [2.705, 10.073, 13.078], [6.267, 3.573, 15.413], [1.752, 4.97, 15.4], [5.578, 7.897, 13.252], [10.351, 3.496, 19.969], [7.919, 3.064, 15.916], [6.086, 7.602, 15.012], [9.162, 5.201, 18.622]]}, "notes_on_the_results": {"known_limit": "Where our DFT code holds a lanthanide's 4f shell in the core, it uses pslibrary's PAW files with an added f projector. That projector was set by agreement with VASP, so a repeat in VASP isn't wholly independent. "}, "run_times": ["melt and quench of 2 cells with the learned potential PET-MAD, 64 runs (170 atoms): 2,067 to 5,485 s each on 4 vCPUs (AMD EPYC, Intel Xeon).", "r²SCAN relaxation in our DFT code, 127 runs (170 atoms): 118 to 1,572 s each on 16 vCPUs (AMD EPYC, Intel Xeon).", "HSE06 single point in our DFT code, 4 runs (170 atoms): 917 to 1,765 s each on 16 vCPUs (AMD EPYC, Intel Xeon)."]}